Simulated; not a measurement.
{"formula": "Ni3Si", "space_group": "Pm-3m", "property": "the elastic constants, and the bulk, shear and Young's moduli", "method": {"name": "small strains, starting from the crystal as relaxed in rev-vdW-DF2", "program": "VASP 6.6.1", "run_in": "rev-vdW-DF2", "as_run": ["VASP strained the relaxed crystal, in rev-vdW-DF2."], "in_general": "The cell is strained slightly along each independent direction, its atoms are relaxed, and the elastic constants are read from the stresses, in the ground state's own method and magnetic order. The moduli are Hill's means for a dense polycrystal at 0 K. They say how a perfect crystal gives at first, and nothing of when it yields or breaks. Our DFT code, VASP or ABINIT gives the forces and stresses, and our own scripts fit the constants to them. Outside our DFT code they also relax the atoms, and they correct VASP's stress for its cutoff."}, "notes": ["VASP strained the relaxed crystal, in rev-vdW-DF2."], "values": {"bulk_modulus_in_GPa": 221, "shear_modulus_in_GPa": 105, "Young's_modulus_in_GPa": 273}, "structure": {"cell": {"a": 3.491}, "sites": [["Ni", "3c", 0, 0.5, 0.5], ["Si", "1a", 0, 0, 0]], "relaxed_in": "rev-vdW-DF2", "starting_structure": "a calculated one from the Materials Project"}, "notes_on_the_results": {"notes": ["Elastic constants in GPa (atoms relaxed under strains of about 2%): C₁₁ = 321, C₁₂ = 171, C₄₄ = 132.", "A polycrystal, by Hill's mean: bulk modulus 221 GPa, shear modulus 105 GPa, Young's modulus 273 GPa, Poisson's ratio 0.29."]}, "run_times": {"this_calculation": ["The learned potential PET-OMat, finite-difference Hessian to precondition DFT's relaxation, 2 runs (4 atoms): 1 s each on 4 vCPUs (AMD EPYC).", "VASP, rev-vdW-DF2 relaxation in a fixed cell for the elastic constants, 2 runs (4 atoms, 21×21×21 k-mesh, 1 step): 4.2 to 4.7 min each on 16 vCPUs.", "Together these used 2.4 vCPU-hours."]}}